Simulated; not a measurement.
{"formula": "Sr2Pt4CuAs3", "space_group": "P-4m2", "property": "electric field gradients and quadrupole couplings", "method": {"name": "r²SCAN", "program": "dft", "known_error": "In our tests on 74 crystals, 83 quadrupole couplings of various elements lay typically 10% from the measured ones, and within 25% four times in five, though small ones can be far off."}, "notes": ["The gradients are for atoms at rest. Vzz is the tensor's principal value of largest size. A coupling is the size of eQVzz/h, for the isotope's tabulated quadrupole moment Q (Stone, IAEA, INDC(NDS)-0833, 2021). A site's number counts its element's sites in the structure's order.", "Spin–orbit coupling is left out, which can move the gradients at and beside Pt. In our tests it moved some heavy elements' by next to nothing, and Bi's in Bi₂Se₃ by over half."], "caution": "Some of these results are doubtful; see the notes after them.", "values": {"sites": {"Sr": {"Vzz_1e21_V_per_m2": -0.84, "asymmetry": 0.57, "isotope": "87Sr", "quadrupole_coupling_size_MHz": 6.19, "highest_NQR_line_MHz": 1.0}, "Pt1": {"Vzz_1e21_V_per_m2": null}, "Pt2": {"Vzz_1e21_V_per_m2": null}, "Pt3": {"Vzz_1e21_V_per_m2": null}, "Cu": {"Vzz_1e21_V_per_m2": 1.68, "asymmetry": 0.0, "Vzz_axis": "along c", "isotope": "63Cu", "quadrupole_coupling_size_MHz": 8.92, "highest_NQR_line_MHz": 4.46}, "As1": {"Vzz_1e21_V_per_m2": -3.05, "asymmetry": 0.0, "isotope": "75As", "quadrupole_coupling_size_MHz": 23.0, "highest_NQR_line_MHz": 11.5}, "As2": {"Vzz_1e21_V_per_m2": 0.42, "asymmetry": 0.83, "isotope": "75As", "quadrupole_coupling_size_MHz": 3.19, "highest_NQR_line_MHz": 1.77}}}, "structure": {"cell": {"a": 4.428, "c": 9.912}, "sites": [["Sr", "2g", 0, 0.5, 0.2555], ["Pt", "1a", 0, 0, 0], ["Pt", "1b", 0.5, 0.5, 0], ["Pt", "2g", 0, 0.5, 0.6196], ["Cu", "1c", 0.5, 0.5, 0.5], ["As", "1d", 0, 0, 0.5], ["As", "2g", 0, 0.5, 0.8693]], "relaxed_in": "r²SCAN", "starting_structure": "a calculated one from the Alexandria database"}, "ground_state": {"method": "r²SCAN", "program": "dft", "energy_above_hull_meV_per_atom": 68, "magnetic_order": "none"}, "notes_on_the_results": {"notes": ["In 10²¹ V/m², Vzz comes out as +6.5 (asymmetry 0.00) at Pt1, +6.06 (asymmetry 0.00) at Pt2 and +18.4 (asymmetry 0.35) at Pt3. That isn't given as a value, since it's what is left of large parts that cancel, on which our codes have disagreed.", "By Löwdin's projections, Cu's d orbitals hold 9.77 electrons, and dxy + dx²−y² − (dxz + dyz)/2 − dz² is −0.02, with z along the axis of Vzz. These counts move charge from anions to cations, so they compare only between sites with like neighbours, and to about 0.03 electron. A positive imbalance makes Vzz more positive, but uneven p orbitals, which aren't counted, often outweigh it.", "At Sr, As1 and As2, a coarser mesh of k-points may change the gradient by up to a quarter, or by 0.04 × 10²¹ V/m² where it is small.", "Where the asymmetry is near 1, Vzz's sign and axis say little."]}, "run_times": {"this_property": ["r²SCAN single point with electric field gradients (10 atoms, 2,028 k-points): 24 s on 16 vCPUs (AMD EPYC).", "r²SCAN single point with electric field gradients (10 atoms, 968 k-points): 50 s on 4 vCPUs (AMD EPYC).", "r²SCAN single point (10 atoms, 486 k-points): 43 s on 4 vCPUs (AMD EPYC).", "Together these used 13 vCPU-minutes."]}}